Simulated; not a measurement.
{"formula": "Ba4YMo3O12", "space_group": "Immm", "property": "a calculation that gave no result", "of": {"calculation": "the spins' linear response", "settings": {"transition": "Néel", "functional": "r2SCAN"}}, "method": {"name": "the spins' linear response, for the crystal as relaxed in r²SCAN+U (U = 2.7 eV on Mo)", "program": "dft"}, "notes": ["The remaining notes are on the crystal's structure and ground state.", "The gap in r²SCAN+U may be too narrow, but a U on Mo or W can also open a gap in a crystal that is really a metal.", "r²SCAN+U can choose the wrong magnetic order, or give one to a crystal that really has none.", "With a U, an order of the d orbitals can distort a crystal far more than it really does."], "structure": {"cell": {"a": 8.256, "b": 8.275, "c": 8.354}, "sites": [["Ba", "8k", 0.25, 0.25, 0.25], ["Y", "2a", 0, 0, 0], ["Mo", "2b", 0, 0.5, 0.5], ["Mo", "2c", 0.5, 0.5, 0], ["Mo", "2d", 0.5, 0, 0.5], ["O", "4e", 0.2639, 0, 0], ["O", "4f", 0.2376, 0.5, 0], ["O", "4g", 0, 0.2627, 0], ["O", "4h", 0, 0.2484, 0.5], ["O", "4i", 0, 0, 0.2654], ["O", "4j", 0.5, 0, 0.2561]], "relaxed_in": "r²SCAN+U (U = 2.7 eV on Mo)", "starting_structure": "a calculated one from the Alexandria database"}, "ground_state": {"method": "r²SCAN+U", "program": "dft", "energy_above_hull_meV_per_atom": 17, "magnetic_order": "antiferromagnetic"}, "notes_on_the_results": {"notes": ["The calculation in r²SCAN gave no ordering temperature. The response leaves out the U with which the crystal was relaxed. In this calculation its electrons settled in a metallic state, which is probably not their lowest, so there are no values.", "The remaining notes are on the crystal's structure and ground state.", "The crystal's relaxation began in space group Im-3m with 20 atoms in the primitive cell, and didn't keep that symmetry."]}, "run_times": {"this_calculation": ["r²SCAN single point (40 atoms, 36 k-points, spin-polarised, light settings): 1.7 min on 16 vCPUs (Intel Xeon)."]}}